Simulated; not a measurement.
{"reaction": "[Fe(CN)₄(H₂O)₂]⁻ + CN⁻ ⇌ [Fe(CN)₅(H₂O)]²⁻ + H₂O", "what": "Binding of CN⁻, to give Fe(III) with 5 × cyanide, at a net charge of −2", "ligand": {"name": "cyanide", "as_a_neutral_molecule": "HCN", "SMILES_without_its_movable_protons,_and_with_its_donors_numbered": "[C-:1]#[N:2]"}, "about": "An equilibrium in water at 25 °C and infinite dilution, of the sort that decides what wet etches, cleans and polishes dissolve and keep in solution. A complex here has one central atom, and is given in its lowest form found, with whatever number of bound waters that has. Ions and ligands are crossed to fill series, so many of these species would really precipitate, polymerise or react further, or form too slowly to be seen, and none of that is considered.", "series": ["Binding of CN⁻, to give M(III) with 5 × cyanide, at a net charge of −2", "Binding of L, with a charge of −1, to give Fe(III) with 5 × L, at a net charge of −2", "Binding of CN⁻, to give Fe(III) with n × cyanide, at a net charge of +3 − n"], "method": {"solvent": "There are two models of the water, both inside a continuum. The fuller one gives each solute 12 explicit outer waters, beyond any that are bound to its centre. The other has no outer waters. The continuum has no hydrogen bonds, and hydrates small or highly charged ions too weakly, so without outer waters a reaction that neutralises charge is often too favourable by many powers of ten.", "structures": "The learned potential OrbMol-v2, with a cheap continuum and corrections from DFT, searched the number of bound waters, the donors, the protons' places, the shape and the conformation. The lowest forms were then relaxed in B3LYP-D4 by PySCF, in C-PCM water with SMD's radii, with def2-SVP on H to F, def2-TZVP on heavier atoms (less the main groups' f functions), and diffuse functions on N, chalcogens and halogens. They were ranked by their free energy in ωB97M-V, the main method, less 8 kJ/mol for each bound water, which is our estimate of its gain from outer waters. The lowest was given outer waters, as were any close second and any likely form with one or two more bound waters, which may last only among outer ones. The lowest of those was then taken, by that method and the potential's vibrations, or by DFT's own where those were in doubt. It's used in every method. The model with no outer waters uses the form from which that cluster was begun, which needn't be its own lowest. Except under its clusters, a species is described below as it is with no outer waters.", "outer_waters": "The learned potential searched about 250 arrangements of the outer waters on that form, and B3LYP-D4 relaxed the whole of the likeliest cluster in which the solute keeps its protons and ligands. Its vibrations are from one-sided differences of DFT's forces, less the potential's estimate of their anharmonic error. A solute X has the chemical potential of X(H₂O)₁₂, less that of (H₂O)₁₂ at a twelfth of the liquid's concentration. One minimum so stands for the liquid's many arrangements. Bound waters may come off as it relaxes, which leaves more than 12 outer ones, and those further ones are subtracted at water's own chemical potential. The solute's conformation isn't searched again among the waters, so it may keep an inner hydrogen bond that they would really open. A free ligand, or an ion with only water's ligands, usually has the mean of two or three independent searches. Any CCSD(T) value with outer waters is ωB97M-V's, plus what CCSD(T) changes in the reaction without them, in which each proton is for this counted as H₃O⁺ less H₂O. There is none if a species has another form among the waters.", "free_energies": "All methods share the terms for nuclear motion: a rigid rotor with B3LYP-D4's unscaled harmonic vibrations, from differences of its forces, with Grimme's free-rotor entropy for modes under about 100 cm⁻¹. Small imaginary wavenumbers, which waters' nearly free turns often give, count as real. The terms include the spin's multiplicity and the symmetry number, which for a complex and its clusters is that of its donors on the nearest ideal polyhedron, halved if it's chiral and its ligand isn't. A linear complex has the whole molecule's, if that is larger. Other forms, conformers and orbital degeneracy aren't counted. Solutes are at 1 mol/L, and water is the pure liquid.", "stand_ins": "So it searched again, with a closed-shell element standing in for the centre, for the forms and outer waters of [Fe(CN)₄(H₂O)₂]⁻, and for the forms and outer waters of [Fe(CN)₅(H₂O)]²⁻. DFT relaxed both results with the real element, and the second was taken if it was clearly lower or a new form.", "energies": "Final energies are single points by PySCF, in the def2-TZVPD basis with density fitting, in SMD's continuum of water at 25 °C, with SMD18's radii for Br and I and at least 2 Å for each metal. Elements past Kr have def2's scalar-relativistic core potentials, and there is no other relativity, no spin–orbit coupling and no counterpoise correction. The second continuum is C-PCM, with 1.2 times the van der Waals radii (1.32 Å for H, and at least 2.4 Å for metals) and no surface tensions. The values in a vacuum are on the same structures. There most ions with two or more negative charges don't bind their last electrons, which only the basis holds in. Open shells are unrestricted. Several fillings of the centre's open shell were tried where its levels lie close.", "water": "With outer waters, a water molecule's chemical potential is the step from (H₂O)₁₂ to (H₂O)₁₃, by the means of about 16 searches of each. Without them, it's that of one molecule in the continuum, at 55.34 mol/L.", "properties": "Charges, spins and Wiberg's bond orders are of ωB97M-V's orbitals in SMD, in intrinsic atomic orbitals that are built on the free atoms' Hartree–Fock orbitals. The frontier levels are that calculation's too, where the lowest empty one is often a diffuse state, and the dipole is about the centre of mass.", "tests": "Of 464 species that were searched again with twice the starts, 13 came out over 14 kJ/mol lower with outer waters, which is 2.5 powers of ten in a constant, and 13 as much higher. The largest fall was 25 kJ/mol. Of 925 searches of outer waters on ions that had several, 1 ended over 25 kJ/mol above their middle one, or the lower of two. Such a stray is left out, but wouldn't be noticed in a complex with a ligand, which nearly always has only one. In 189 reactions with no outer waters, ωB97M-V/def2-QZVPPD was 2.9 kJ/mol from the main method on average (4.2% of their free energies' mean size). In 189 reactions with no outer waters, ωB97M-V by Psi4 was 0.9 kJ/mol from the main method on average (1.3% of their free energies' mean size).", "runs": "The runs below include those on rival forms, whose warnings needn't apply to the forms that are used."}, "results": [{"model": "with 12 outer waters", "equation": "[Fe(CN)₄(H₂O)₂]⁻ + CN⁻ ⇌ [Fe(CN)₅(H₂O)]²⁻ + H₂O", "known_error": "Against 553 binding constants that were measured, or follow from measured constants, ωB97M-V's values with 12 outer waters were 2.5 powers of ten off on average (50% of their mean size), with a mean error of +1.8. The other methods' average misses were: PBE0-D3(BJ) 3.3, r²SCAN-D4 2.9, CCSD(T) 2.5 (on 131). Between like-charged cases that differ only in the ion or the ligand, the 2741 changes were off by 67% of their measured mean size, and 92% of the 1754 of a power of ten or more had the right sign. Within one oxidation state, the 2708 changes were off by 67% of their measured mean size, and 92% of the 1736 of a power of ten or more had the right sign. The check of ωB97M-V, whose marks were 2 powers of ten, 50% and 85%, was missed. For the 270 with a ligand that we class, like this one, as binding by one donor, the mean error was +0.3, with a standard deviation of 1.9. For the 12 with this case's charges, the mean error was −0.8, with a standard deviation of 2.0. For the 19 with this ion, the mean error was +2.4, with a standard deviation of 4.2. For the 3 with this ligand, the mean error was +0.3.", "scatter": "Independent searches of one solute's outer waters scatter by about 6 kJ/mol, which here is a standard deviation of about 1.5 in the value.", "log₁₀ K of binding": {"ωB97M-V": 10.6, "PBE0-D3(BJ)": 11.9, "r²SCAN-D4": 11.4}, "agreement": "The 3 methods agree in sign, and span 1.3, or 12% of ωB97M-V's value. They share the structures and the model of the water, whose errors aren't in that spread."}, {"model": "with no outer waters", "equation": "[Fe(CN)₄(H₂O)₂]⁻ + CN⁻ ⇌ [Fe(CN)₅(H₂O)]²⁻ + H₂O", "known_error": "Against 553 binding constants that were measured, or follow from measured constants, ωB97M-V's values with no outer waters were 9.3 powers of ten off on average (185% of their mean size), with a mean error of +9.3. The other methods' average misses were: PBE0-D3(BJ) 10.0, r²SCAN-D4 10.1, LC-ωPBE-D3(BJ) 10.4, CCSD(T) 9.1 (on 188). Between like-charged cases that differ only in the ion or the ligand, the 2741 changes were off by 121% of their measured mean size, and 93% of the 1754 of a power of ten or more had the right sign. Within one oxidation state, the 2708 changes were off by 120% of their measured mean size, and 93% of the 1736 of a power of ten or more had the right sign. The check of ωB97M-V, whose marks were 2 powers of ten, 50% and 85%, was missed. For the 270 with a ligand that we class, like this one, as binding by one donor, the mean error was +6.9, with a standard deviation of 5.1. For the 12 with this case's charges, the mean error was +3.5, with a standard deviation of 5.4. For the 19 with this ion, the mean error was +18.2, with a standard deviation of 9.7. For the 3 with this ligand, the mean error was +0.2.", "log₁₀ K of binding": {"ωB97M-V": 13.8, "PBE0-D3(BJ)": 16.1, "r²SCAN-D4": 15.9, "LC-ωPBE-D3(BJ)": 16.6}, "agreement": "The 4 methods agree in sign, and span 2.8, or 20% of ωB97M-V's value. They share the structures and the model of the water, whose errors aren't in that spread.", "in_another_continuum": {"ωB97M-V in C-PCM": 12.9}}], "free_energy's_parts_kJ_per_mol": {"ωB97M-V energy in a vacuum": 80.0, "ωB97M-V SMD solvation": -167.9, "B3LYP-D4 nuclear motion, with spin and symmetry": 9.0, "total with no outer waters": -79.0, "ωB97M-V change to the model with outer waters": 18.3, "total with 12 outer waters": -60.7}, "species": [{"species": "[Fe(CN)₄(H₂O)₂]⁻", "spin": "doublet", "spins_tried": ["sextet", "doublet"], "ωB97M-V_⟨S²⟩": 0.769, "coordination_number": 6, "shape": "octahedral", "opposite_each_other": ["C of CN and C of CN", "C of CN and H₂O", "C of CN and H₂O"], "bonds_to_the_centre": [{"donor": "C of CN", "B3LYP-D4_lengths_Å": [1.914, 1.916, 1.966, 1.968], "ωB97M-V_bond_orders": [0.63, 0.63, 0.47, 0.47]}, {"donor": "H₂O", "B3LYP-D4_lengths_Å": [2.024, 2.029], "ωB97M-V_bond_orders": [0.22, 0.22]}], "ωB97M-V_charges_e": {"Fe": 1.09, "CN, on average": -0.61, "H₂O, on average": 0.18}, "ωB97M-V_spin_on_the_centre": 1.09, "most_positive_proton": {"on": "O", "ωB97M-V_charge_e": 0.444, "B3LYP-D4_bond_length_Å": 0.972}, "ωB97M-V_levels_eV": {"highest filled": -10.379, "lowest empty": -0.796}, "ωB97M-V_dipole_D": 16.36, "ωB97M-V_SMD_solvation_energy_kJ_per_mol": -295.7, "B3LYP-D4_zero_point_energy_kJ_per_mol": 220.8, "symmetry_number": 2, "searched": {"relaxations by the learned potential": 3432, "constitutions ranked by DFT": 247, "forms that DFT began to relax": 58}, "other_forms": [{"form": "[Fe(CN)₄(H₂O)₂]⁻", "spin": "sextet", "shape": "octahedral", "donors": {"C of CN": 4, "H₂O": 2}, "free_energy_above_it_with_no_outer_waters_kJ_per_mol": {"ωB97M-V": 60.4, "PBE0-D3(BJ)": 46.5, "r²SCAN-D4": 99.1, "LC-ωPBE-D3(BJ)": 98.7}}], "its_clusters_with_outer_waters": [{"hydrogen_bonds_given_to_the_outer_waters": 4, "hydrogen_bonds_taken_from_them": 6, "ωB97M-V_charge_on_them_e": 0.06, "B3LYP-D4_bonds_to_the_centre_Å": {"C of CN": [1.926, 1.93, 1.952, 1.965], "H₂O": [1.985, 1.995]}, "ωB97M-V_chemical_potential_less_that_with_no_outer_waters_kJ_per_mol": -29.7}]}, {"species": "CN⁻", "spin": "singlet", "ωB97M-V_most_negative_donor's_charge_e": -0.61, "ωB97M-V_levels_eV": {"highest filled": -9.935, "lowest empty": 2.224}, "ωB97M-V_dipole_D": 0.54, "ωB97M-V_SMD_solvation_energy_kJ_per_mol": -266.2, "B3LYP-D4_zero_point_energy_kJ_per_mol": 12.9, "symmetry_number": 1, "searched": {"relaxations by the learned potential": 88, "constitutions ranked by DFT": 1, "forms that DFT began to relax": 4}, "its_clusters_with_outer_waters": [{"hydrogen_bonds_given_to_the_outer_waters": 0, "hydrogen_bonds_taken_from_them": 3, "ωB97M-V_charge_on_them_e": -0.23, "ωB97M-V_chemical_potential_less_that_with_no_outer_waters_kJ_per_mol": -8.0}, {"hydrogen_bonds_given_to_the_outer_waters": 0, "hydrogen_bonds_taken_from_them": 3, "ωB97M-V_charge_on_them_e": -0.22, "ωB97M-V_chemical_potential_less_that_with_no_outer_waters_kJ_per_mol": -2.8}, {"hydrogen_bonds_given_to_the_outer_waters": 0, "hydrogen_bonds_taken_from_them": 5, "ωB97M-V_charge_on_them_e": -0.25, "ωB97M-V_chemical_potential_less_that_with_no_outer_waters_kJ_per_mol": -12.7}]}, {"species": "[Fe(CN)₅(H₂O)]²⁻", "spin": "doublet", "spins_tried": ["sextet", "doublet"], "ωB97M-V_⟨S²⟩": 0.767, "coordination_number": 6, "shape": "octahedral", "opposite_each_other": ["C of CN and C of CN", "C of CN and C of CN", "C of CN and H₂O"], "bonds_to_the_centre": [{"donor": "C of CN", "B3LYP-D4_lengths_Å": [1.917, 1.963, 1.963, 1.964, 1.965], "ωB97M-V_bond_orders": [0.63, 0.47, 0.47, 0.47, 0.47]}, {"donor": "H₂O", "B3LYP-D4_lengths_Å": [2.038], "ωB97M-V_bond_orders": [0.22]}], "ωB97M-V_charges_e": {"Fe": 1.01, "CN, on average": -0.64, "H₂O": 0.18}, "ωB97M-V_spin_on_the_centre": 1.09, "most_positive_proton": {"on": "O", "ωB97M-V_charge_e": 0.442, "B3LYP-D4_bond_length_Å": 0.972}, "ωB97M-V_levels_eV": {"highest filled": -9.977, "lowest empty": -0.662}, "ωB97M-V_dipole_D": 11.11, "ωB97M-V_SMD_solvation_energy_kJ_per_mol": -699.1, "B3LYP-D4_zero_point_energy_kJ_per_mol": 173.8, "symmetry_number": 4, "searched": {"relaxations by the learned potential": 4004, "constitutions ranked by DFT": 186, "forms that DFT began to relax": 45}, "other_forms": [{"form": "[Fe(CN)₅(H₂O)]²⁻", "spin": "doublet", "shape": "octahedral", "donors": {"C of CN": 5, "H₂O": 1}, "free_energy_above_it_with_no_outer_waters_kJ_per_mol": {"ωB97M-V": 1.4, "PBE0-D3(BJ)": 1.3, "r²SCAN-D4": 1.5, "LC-ωPBE-D3(BJ)": 1.3}}], "B3LYP-D4_harmonic_wavenumbers_cm⁻¹": "66 79 91 95 102 106 112 120 148 168 317 340 342 355 360 362 377 380 392 404 410 451 458 477 488 533 536 693 1588 2228 2229 2230 2233 2241 3738 3815", "B3LYP-D4_atoms_Å": "Fe 0.000 0.000 0.000; C -1.725 0.439 0.830; N -2.758 0.703 1.312; C 0.256 1.866 -0.561; N 0.400 2.976 -0.900; C 1.741 -0.400 -0.813; N 2.773 -0.648 -1.304; C 0.924 0.318 1.649; N 1.481 0.525 2.655; C -0.273 -1.850 0.597; N -0.438 -2.955 0.940; O -0.926 -0.433 -1.763; H -0.785 0.220 -2.468; H -1.888 -0.555 -1.699", "its_clusters_with_outer_waters": [{"hydrogen_bonds_given_to_the_outer_waters": 2, "hydrogen_bonds_taken_from_them": 8, "ωB97M-V_charge_on_them_e": -0.2, "B3LYP-D4_bonds_to_the_centre_Å": {"C of CN": [1.932, 1.958, 1.959, 1.961, 1.962], "H₂O": [1.966]}, "ωB97M-V_chemical_potential_less_that_with_no_outer_waters_kJ_per_mol": -28.3}], "the_first_cluster's_B3LYP-D4_atoms_Å": "Fe 0.000 0.000 0.000; C -1.627 0.710 0.836; N -2.638 1.130 1.247; C 0.857 1.757 -0.106; N 1.338 2.816 -0.228; C 1.625 -0.725 -0.824; N 2.573 -1.138 -1.370; C 0.781 -0.251 1.749; N 1.255 -0.401 2.805; C -0.829 -1.770 0.138; N -1.333 -2.822 0.201; O -0.812 0.310 -1.763; H -0.239 0.471 -2.570; H -1.665 -0.146 -2.033; O -1.976 0.185 -5.009; H -1.088 0.460 -4.703; H -2.431 -0.111 -4.193; O 0.545 0.950 -3.924; H 0.738 1.892 -3.717; H 1.417 0.498 -4.037; O -4.498 1.255 -1.017; H -3.940 1.273 -0.211; H -4.313 2.100 -1.455; O -3.133 -0.615 -2.533; H -3.354 -1.530 -2.236; H -3.707 0.001 -2.015; O 0.778 3.554 -2.993; H 1.141 3.466 -2.087; H 1.194 4.342 -3.374; O -3.598 -3.165 -1.595; H -2.844 -3.182 -0.969; H -3.391 -3.852 -2.248; O -2.480 4.583 -0.115; H -3.030 5.296 -0.473; H -2.298 3.988 -0.887; O 2.460 -0.743 5.337; H 2.978 0.059 5.498; H 2.049 -0.602 4.453; O 2.914 -0.444 -4.110; H 2.950 -0.735 -3.170; H 3.696 0.117 -4.227; O 0.146 5.396 0.443; H -0.794 5.160 0.268; H 0.633 4.574 0.237; O -1.876 2.968 -2.228; H -1.638 2.068 -1.931; H -1.030 3.315 -2.581; O -1.974 -5.515 0.919; H -1.770 -4.588 0.662; H -2.828 -5.699 0.501"}], "run_times": ["a search by a learned potential (OrbMol-v2, with a cheap continuum), with single points by B3LYP-D4 in C-PCM water in PySCF, 6 runs (14 to 17 atoms): 154 to 431 s each on 16 vCPUs (AMD EPYC).", "relaxation of the likeliest forms by B3LYP-D4 in C-PCM water, in PySCF, 21 runs (11 to 15 atoms): 133 to 2,173 s each on 8 vCPUs (AMD EPYC, Intel Xeon).", "a search by a learned potential (OrbMol-v2, with a cheap continuum), with single points and forces by B3LYP-D4 in C-PCM water in PySCF, 8 runs (14 to 17 atoms): 300 to 762 s each on 16 vCPUs (AMD EPYC, Intel Xeon).", "a search by a learned potential (OrbMol-v2, with a cheap continuum and a closed-shell stand-in for the centre), with single points by B3LYP-D4 in C-PCM water in PySCF, 4 runs (15 to 17 atoms): 112 to 417 s each on 16 vCPUs (AMD EPYC).", "a search by a learned potential (OrbMol-v2, with a cheap continuum and a closed-shell stand-in for the centre), with single points and forces by B3LYP-D4 in C-PCM water in PySCF, 8 runs (15 to 17 atoms): 199 to 1,489 s each on 16 vCPUs (AMD EPYC, Intel Xeon).", "a search by a learned potential (OrbMol-v2, with a cheap continuum), with single points by B3LYP-D4 in C-PCM water in PySCF, 2 runs (2 to 3 atoms): 18 to 24 s each on 8 vCPUs (AMD EPYC).", "relaxation of the likeliest forms by B3LYP-D4 in C-PCM water, in PySCF, 2 runs (2 to 3 atoms): 17 to 29 s each on 4 vCPUs (AMD EPYC).", "vibrations by B3LYP-D4 in C-PCM water, in PySCF, 2 runs (2 to 3 atoms): 5 to 7 s each on 4 vCPUs (AMD EPYC).", "def2-TZVPD single points in PySCF, in four functionals in SMD water, and in ωB97M-V also in C-PCM and a vacuum, 37 runs (2 to 15 atoms): 11 to 1,497 s each on 4 vCPUs (AMD EPYC, Intel Xeon).", "vibrations by B3LYP-D4 in C-PCM water, in PySCF, 5 runs (14 to 15 atoms): 304 to 385 s each on 16 vCPUs (AMD EPYC, Intel Xeon).", "a search of outer waters by a learned potential (OrbMol-v2, with a cheap continuum), 6 runs (38 to 51 atoms): 283 to 963 s each on 32 vCPUs (AMD EPYC, Intel Xeon).", "relaxation with outer waters by B3LYP-D4 in C-PCM water, in PySCF, 9 runs (38 to 51 atoms): 224 to 4,125 s each on 16 vCPUs (AMD EPYC, Intel Xeon).", "a search of outer waters by a learned potential (OrbMol-v2, with a cheap continuum), with a closed-shell stand-in for the centre, 3 runs (50 to 51 atoms): 754 to 1,532 s each on 32 vCPUs (AMD EPYC, Intel Xeon).", "vibrations with outer waters by B3LYP-D4 in C-PCM water, in PySCF, 9 runs (38 to 51 atoms): 590 to 3,249 s each on 32 vCPUs (AMD EPYC).", "def2-TZVPD single points in PySCF, in three functionals in SMD water, 3 runs (50 to 51 atoms): 1,237 to 1,414 s each on 32 vCPUs (AMD EPYC).", "def2-TZVPD single points in PySCF, in three functionals in SMD water, 3 runs (38 atoms): 683 to 754 s each on 8 vCPUs (AMD EPYC)."]}